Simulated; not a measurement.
{"formula": "BaSr3Cu2", "space_group": "C2/m", "property": "Bader charges", "method": {"name": "r²SCAN+rVV10, with Bader's analysis of the density", "program": "our DFT code", "known_error": "In our tests on over 100 crystals, our DFT code's and VASP's mean charges of an element differed by 0.01 e in the median, and by about 0.3 e at most, in perchlorates, where our DFT code's match a calculation with all the electrons."}, "notes": ["Sites are numbered by element in the order of the structure's list, and are given only where an element's atoms differ by 0.05 e or more.", "A Bader charge is not an oxidation state: in a salt it's usually smaller, and in an alloy it also counts how the atoms share the space.", "Our own script averages the atoms' charges, and gives any maximum of the density on a bond between two like atoms of a non-metal or metalloid to those atoms.", "The remaining notes are on the crystal's structure and ground state.", "r²SCAN+rVV10 can give a metal moments that are too large, or that the real one lacks, and can choose the wrong order."], "caution": "Some of these results are doubtful; see the notes after them.", "structure": {"cell": {"a": 19.056, "b": 4.367, "c": 13.997, "beta": 125.8}, "sites": [["Ba", "4i", 0.1581, 0, 0.2546], ["Sr", "4i", 0.1566, 0, 0.7598], ["Sr", "4i", 0.4112, 0, 0.0569], ["Sr", "4i", 0.413, 0, 0.5526], ["Cu", "4i", 0.2388, 0, 0.03], ["Cu", "4i", 0.238, 0, 0.5288]], "relaxed_in": "r²SCAN+rVV10", "starting_structure": "a calculated one from the Alexandria database"}, "values": {"mean_charges_e": null}, "ground_state": {"method": "r²SCAN+rVV10", "program": "our DFT code", "energy_above_hull_meV_per_atom": 25, "magnetic_order": "ferromagnetic", "kind_of_order_is_decided_in_this_method": false}, "notes_on_the_results": {"notes": ["A run for this analysis departs from the ground state's: a moment differs by 0.30 μB. So one of the two isn't converged, or they are in different states. For that reason its figures, which follow, don't count as the crystal's values.", "Bader charges, in e, as each element's mean: Ba +0.73, Sr +0.63 and Cu −1.29.", "The density has maxima away from the nuclei, whose 0.03 electrons per formula unit belong to no atom.", "Where an element's atoms differ, their charges by site are: Sr1 +0.81, Sr2 +0.44, Sr3 +0.63, Cu1 −1.36 and Cu2 −1.21.", "The atoms' regions have mean volumes, in Å³, of: Ba 42.1, Sr 41.2 and Cu 34.9.", "The remaining notes are on the crystal's structure and ground state.", "The magnetic order is undecided, since no order with opposed spins was tried."]}, "run_times": {"this_property": ["Our DFT code, r²SCAN+rVV10 single point with Bader charges, 2 runs (12 atoms, 216 k-points, spin-polarised): 8.6 to 8.9 min each on 16 vCPUs (Intel Xeon)."]}}